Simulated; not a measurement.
{"formula": "Mg4Se3S", "space_group": "Pmn2_1", "property": "point defect", "of": {"defect": "Cr on Mg's site", "site": ["Mg", "2a", 0, 0.1541, 0]}, "method": {"name": "HSE06 supercell at one k-point, with the atoms held where r²SCAN+rVV10 left them after a search in PBEsol, and corrected for its size", "program": "VASP 6.6.1, with our DFT code for the band gap and the permittivities, and pydefect 0.10.1 for the correction", "known_error": "Twelve levels of V to Ni in five semiconductors, none an oxide or halide, lay 0.2 eV too near the valence band on average and up to 0.75."}, "notes": ["Charges from +4 to −2 were calculated, in a supercell of 48 atoms whose images lie 9.8 Å apart. There, at one mean-value k-point, away from Γ, VASP relaxed 41 defect structures with PBEsol, and then, with r²SCAN+rVV10, the best at each charge that the defect held. A relaxation stops, often at its first step in the second functional, once it is predicted to gain under 4 meV more in the first or 8 meV in the second, and that gain is counted. One that runs out of steps may have up to 50 meV left. The size correction (after Kumagai and Oba) uses a static permittivity of 6.4 to 7.0 by axis. Of three sites it is on the one that is lowest at a charge of +4, by 0.03 and 0.07 eV in PBEsol. Its other charges were started only there, and on another site its levels may differ.", "Where Cr has a partly filled d or f shell, its levels are less sure, since its structures and spins are r²SCAN's, and a hybrid too can misplace such a shell.", "Only the nearest neighbours are listed, so longer bonds may be left out.", "The remaining notes are on the crystal's structure and ground state.", "The gap in r²SCAN+rVV10 is typically 20 to 30% too narrow, by our tests."], "caution": "Some of these results are doubtful; see the notes after them.", "values": {"host_band_gap_eV": 3.86, "stable_charges": [1, 0, -1], "transition_levels": [{"charges": "+1/0", "above_valence_band_eV": 0.98, "below_conduction_band_eV": 2.88}, {"charges": "0/-1", "above_valence_band_eV": 3.05, "below_conduction_band_eV": 0.81}]}, "structure": {"cell": {"a": 8.323, "b": 7.207, "c": 6.699}, "sites": [["Mg", "2a", 0, 0.1541, 0], ["Mg", "2a", 0, 0.8302, 0.4823], ["Mg", "4b", 0.2429, 0.6712, 0.0006], ["Se", "2a", 0, 0.163, 0.6161], ["Se", "4b", 0.2492, 0.3322, 0.1167], ["S", "2a", 0, 0.8316, 0.1162]], "relaxed_in": "r²SCAN+rVV10", "starting_structure": "a calculated one from the Alexandria database"}, "ground_state": {"method": "r²SCAN+rVV10", "program": "our DFT code", "energy_above_hull_meV_per_atom": 29, "magnetic_order": "none"}, "notes_on_the_results": {"notes": ["VASP then ran HSE06 on four of the defect's structures and on the perfect cell, with the atoms held. Those are the states that were stable in r²SCAN or might become so, and the hybrid hasn't tested any other charge. The valence-band top is the perfect cell's highest level, moved by r²SCAN's step from its k-point to the true top, and the gap of 3.9 eV is HSE06's by our DFT code.", "As the Fermi level rises through the gap, the defect's charge goes from +1 to 0, then −1. (+1/0) lies 0.98 eV above the valence-band top and 2.88 eV below the conduction-band bottom. (0/−1) lies 3.05 eV above the valence-band top and 0.81 eV below the conduction-band bottom.", "Counting from the valence-band top, the study from r²SCAN+rVV10's energies, in the same gap, has (+2/+1) at 0.35 eV; (+1/0) at 1.38 eV; (0/−1) at 2.96 eV.", "At a charge of +1, with three unpaired electrons and 92% of the atoms' spin on one Cr, it has 1 S at 2.33 Å and 3 Se at 2.46 Å, where Mg had 1 S at 2.45 Å and 3 Se at 2.57 Å. At a charge of 0, with four unpaired electrons and 98% of the atoms' spin on one Cr, it has 1 S at 2.41 Å and 3 Se at 2.54 to 2.60 Å, where Mg had 1 S at 2.45 Å and 3 Se at 2.57 Å. At a charge of −1, with five unpaired electrons and 98% of the atoms' spin on one Cr, it has 1 S at 2.44 Å and 3 Se at 2.62 to 2.66 Å, where Mg had 1 S at 2.45 Å and 3 Se at 2.57 Å.", "HSE06 often makes so wide a gap too narrow, by a few tenths of an eV or, in the widest, by over 2 eV, so levels may lie further from one edge or both than is given, and one just inside the true gap may be missed.", "The remaining notes are on the crystal's structure and ground state.", "Learned potentials relaxed some other structures of this formula and put them higher, and DFT didn't calculate them, so one may still be lower."]}, "run_times": {"this_property": ["Our DFT code, r²SCAN single point, 2 runs (16 atoms): 16 s (24 k-points) and 39 s (96 k-points) on 4 vCPUs (AMD EPYC).", "Our DFT code, r²SCAN single point with band energies (16 atoms, 24 k-points, bands at 72 k-points): 21 s on 16 vCPUs (AMD EPYC).", "Our DFT code, r²SCAN single point with band energies, 3 runs (16 atoms): from 16 s (24 k-points, bands at 5 k-points) to 25 s (54 k-points, bands at 4 k-points) on 4 vCPUs (AMD EPYC), summing to 60 s.", "Our DFT code, HSE06 single point (16 atoms, 3×3×3 k-mesh): 69 s on 16 vCPUs (AMD EPYC).", "Our DFT code, r²SCAN DFPT Γ-point phonons, permittivity and Born charges with their ground state (16 atoms, 24 k-points, further k-points of its own for the field's response): 83 s on 16 vCPUs (AMD EPYC).", "pydefect, finite-size charge corrections, 43 runs: 2 to 4 s each on 4 vCPUs, summing to 1.9 min.", "Its runs, timed or not, include those on the perfect crystal, and the semilocal search for the defect's structures."]}}